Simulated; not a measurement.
{"formula": "CsTa3O6(SeO3)2", "space_group": "P-3m1", "property": "an insulator's optical gap, which is its quasiparticle gap less the exciton's binding", "method": {"name": "G₀W₀ with the Bethe–Salpeter equation, starting from the crystal as relaxed in r²SCAN", "program": "dft", "as_run": ["Optical gap by G₀W₀ and the Bethe–Salpeter equation, in the DFT code, from r²SCAN's states on its structure from r²SCAN. Spin–orbit coupling, phonons and the ions' screening are left out."], "by_quantity": ["optical gap: G₀W₀ and the Bethe–Salpeter equation, for the lowest exciton, which may be dark or indirect"], "in_general": "The lowest singlet exciton's binding energy is taken off G₀W₀'s gap from r²SCAN, which copper can make 1 eV too low. Spin–orbit coupling, phonons and the ions' screening are left out. The result missed 45 measured optical gaps above 3 eV by 0.4 eV on average, against HSE06's 0.8. It was 0.3 eV too high in d⁰ and f⁰ oxides under 5 eV, probably partly because our basis is incomplete, and averaged 0.3 too low above 5 eV. The DFT code calculates the quasiparticle levels and solves the equation. Our own scripts extrapolate both in k-points and basis, subtract the binding from the gap, and use the Wannier–Mott formula for an exciton that is too wide.", "caveats": ["No parameter was fitted to measurement, but r²SCAN is G₀W₀'s usual start here because it came nearest to measured gaps in tests, which may have included this crystal."]}, "notes": ["Optical gap by G₀W₀ and the Bethe–Salpeter equation, in the DFT code, from r²SCAN's states on its structure from r²SCAN. Spin–orbit coupling, phonons and the ions' screening are left out."], "values": {"optical_gap_by_G₀W₀_and_the_Bethe–Salpeter_equation_in_eV": 3.93, "energy_of_the_lowest_direct_exciton_by_G₀W₀_and_the_Bethe–Salpeter_equation_in_eV": 3.93, "excess_of_the_least_direct_gap_over_the_band_gap_by_G₀W₀_before_the_exciton_in_eV": 0, "binding_energy_of_the_exciton_that_the_optical_gap_counts_in_eV": 0.8, "band_gap_by_G₀W₀_before_the_exciton_in_eV": 4.73, "is_found_to_have_a_dark_or_weak_lowest_exciton_with_no_bright_line_within_0.4_eV_(counted_as_no_if_its_brightness_isn't_calculated)": true}, "structure": {"cell": {"a": 5.549, "c": 10.662}, "sites": [["Cs", "1a", 0, 0, 0], ["Ta", "1b", 0, 0, 0.5], ["Ta", "2d", "1/3", "2/3", 0.3016], ["Se", "2d", "1/3", "2/3", 0.7501], ["O", "6i", 0.1658, 0.8342, 0.3918], ["O", "6i", 0.4925, 0.5075, 0.8233]], "relaxed_in": "r²SCAN", "starting_structure": "a measured one from the Crystallography Open Database"}, "notes_on_the_results": {"notes": ["Band gap by G₀W₀: 4.73 eV, direct, at A. Other k-points, in another valley or along a flat band, lie so near an edge in energy that whether the gap is direct is too close to tell. Taken at face value, the valence band is 0.01 eV lower at Γ than at A, and the conduction band is about as high at Γ as at A. In r²SCAN the valence-band top is at Γ, where G₀W₀'s band is too near its own top to tell which is higher. In r²SCAN the conduction-band bottom is at Γ, where G₀W₀'s band is too near its own bottom to tell which is lower.", "On r²SCAN's bands, all moved by one shift, the equation binds the lowest singlet exciton by 0.83 eV below the least direct gap, with an electronic permittivity of 3.56 in the random-phase approximation, after numerical corrections to the 0.90 and 0.84 eV that meshes of 32 and 81 k-points give. On G₀W₀'s own levels, by a run on a coarse mesh, that becomes 0.80 eV.", "The lowest singlet is dark, with an oscillator strength under 0.0001 per nm³. It sets the optical gap all the same, since it can still absorb a little, by itself or with a phonon. The first bright line lies about 591 meV above it.", "Optical gap: 3.93 eV, with a numerical error of about 0.09 eV.", "Spin–orbit coupling narrows r²SCAN's gap by 0.08 eV, which isn't included."], "on_the_method": {"uncertainty_of_the_calculation": {"optical gap": "0.09 eV"}}}, "run_times": {"this_calculation": ["G₀W₀@r²SCAN quasiparticle energies with their ground state, 5 runs (18 atoms): from 16 s (4 k-points, 722 bands, 100 eV screening cutoff) to 90 s (4 k-points, 1,465 bands, 165 eV screening cutoff) on 4 vCPUs (Intel Xeon), summing to 3.9 min.", "G₀W₀@r²SCAN quasiparticle energies with their ground state (18 atoms, 4 k-points, 2,804 bands, 260 eV screening cutoff): 68 s on 16 vCPUs (AMD EPYC).", "r²SCAN single point with band energies (18 atoms, 48 k-points, bands at 5 k-points): 13 s on 4 vCPUs (Intel Xeon).", "r²SCAN single point with band energies, 2 runs (18 atoms, 196 k-points): 12 s (bands at 53 k-points) and 17 s (bands at 12 k-points) on 16 vCPUs.", "r²SCAN DFPT permittivity and Born charges with their ground state (18 atoms, 75 k-points, 144-point k-mesh for the field's response in a reduced basis): 2.0 min on 16 vCPUs (AMD EPYC).", "BSE@r²SCAN singlet and triplet excitons with their ground state and RPA screening, 4 runs (18 atoms): from 76 s (32 k-points, 24 valence and 11 conduction bands, 228 empty bands in the screening, 50 eV screening cutoff) to 3.5 min (32 k-points, 39 valence and 33 conduction bands, 745 empty bands in the screening, 110 eV screening cutoff) on 16 vCPUs, summing to 8.2 min.", "BSE@G₀W₀@r²SCAN singlet exciton with its quasiparticle energies and ground state (18 atoms, 32 k-points, 24 valence and 11 conduction bands, 646 empty bands in the screening, 100 eV screening cutoff): 10 min on 16 vCPUs (Intel Xeon).", "r²SCAN+SOC single point with band energies (18 atoms, 48 k-points, with a search for the band edges over many further k-points): 10 s on 16 vCPUs (AMD EPYC).", "Together these used 6.3 vCPU-hours."]}}